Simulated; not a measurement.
{"formula": "Ga5As3S3", "space_group": "Pmm2", "property": "point defect", "of": {"defect": "S vacancy", "site": ["S", "1b", 0, 0.5, 0.7964]}, "method": {"name": "HSE06 supercell at one k-point, with the atoms held where r²SCAN left them after a search in PBEsol, and corrected for its size", "program": "VASP 6.6.1, with our DFT code for the band gap and the permittivities, and pydefect 0.10.1 for the correction", "known_error": "Seven anion vacancies' levels were 0.5 eV from measured ones on average."}, "notes": ["Charges from +2 to −2 were calculated, in a supercell of 55 atoms whose images lie 9.6 Å apart. There, at one mean-value k-point, away from Γ, VASP relaxed twelve defect structures with PBEsol, and then, with r²SCAN, the best at each charge that the defect held. A relaxation stops, often at its first step in the second functional, once it is predicted to gain under 4 meV more in the first or 8 meV in the second, and that gain is counted. One that runs out of steps may have up to 50 meV left. The size correction (after Kumagai and Oba) uses a static permittivity of 10.2 to 12.7 by axis. Of two sites it is on the one that is lowest at a charge of +2, by 0.48 eV in PBEsol. Its other charges were started only there, and on another site its levels may differ.", "The remaining notes are on the crystal's structure and ground state.", "The gap in r²SCAN is typically 20 to 30% too narrow, by our tests."], "structure": {"cell": {"a": 3.884, "b": 11.606, "c": 5.577}, "sites": [["Ga", "1a", 0, 0, 0], ["Ga", "2g", 0, 0.3454, 0.0274], ["Ga", "2h", 0.5, 0.1748, 0.5042], ["As", "1c", 0.5, 0, 0.2597], ["As", "2g", 0, 0.1767, 0.7627], ["S", "1b", 0, 0.5, 0.7964], ["S", "2h", 0.5, 0.3401, 0.2738]], "relaxed_in": "r²SCAN", "starting_structure": "a calculated one, made by putting other elements into a structure from the Materials Project or the Crystallography Open Database and relaxing it with the learned potential PET-OMat"}, "values": {"host_band_gap_eV": 1.71, "stable_charges": [0, -1], "transition_levels": [{"charges": "0/-1", "above_valence_band_eV": 1.59, "below_conduction_band_eV": 0.12}]}, "ground_state": {"method": "r²SCAN", "program": "our DFT code", "energy_above_hull_meV_per_atom": 20, "magnetic_order": "none"}, "notes_on_the_results": {"notes": ["VASP then ran HSE06 on three of the defect's structures and on the perfect cell, with the atoms held. Those are the states that were stable in r²SCAN or might become so, and the hybrid hasn't tested any other charge. The valence-band top is the perfect cell's highest level, moved by r²SCAN's step from its k-point to the true top, and the gap of 1.7 eV is HSE06's by our DFT code.", "As the Fermi level rises through the gap, the defect's charge goes from 0 to −1. (0/−1) lies 1.59 eV above the valence-band top and 0.12 eV below the conduction-band bottom. No positive state was found to be stable in the gap.", "Counting from the valence-band top, the study from r²SCAN's energies, in the same gap, has (0/−1) at 1.43 eV.", "At a charge of 0, its 2 nearest Ga (at first 2.21 Å away) move about 0.3 Å inwards. At a charge of −1, with one unpaired electron and 51% of the atoms' spin on two Ga, its 2 nearest Ga (at first 2.21 Å away) move about 0.35 Å inwards."]}, "run_times": {"this_property": ["Our DFT code, r²SCAN single point (11 atoms, 32 k-points): 12 s on 4 vCPUs (Intel Xeon).", "Our DFT code, HSE06 single point with band energies (11 atoms, 64 k-points, bands at 4 k-points): 1.8 min on 16 vCPUs (AMD EPYC).", "Our DFT code, r²SCAN single point with band energies (11 atoms, 72 k-points, bands at 4 k-points): 20 s on 4 vCPUs (Intel Xeon).", "Our DFT code, r²SCAN DFPT Γ-point phonons, permittivity and Born charges with their ground state (11 atoms, 100 k-points, further k-points of its own for the field's response): 2.2 min on 16 vCPUs (Intel Xeon).", "pydefect, finite-size charge corrections, 13 runs: 2 to 3 s each on 4 vCPUs, summing to 31 s.", "Its runs, timed or not, include those on the perfect crystal, and the semilocal search for the defect's structures."]}}